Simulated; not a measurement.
{"formula": "Ba3La2YTe6", "space_group": "C2/m", "property": "plasma frequency and Fermi velocity", "method": {"name": "r²SCAN+rVV10", "program": "The DFT code and BoltzTraP2 26.3.1", "known_error": "In our tests on 28 metals, its plasma frequencies missed the measured ones by 13% in the median and were mostly too high, most of all in the magnets Fe and FeSn, at 1.7 and 2.6 times the measured."}, "notes": ["BoltzTraP2 interpolated the bands from 3048 irreducible k-points. The sums over the Fermi surface are at 300 K, without spin–orbit coupling. The plasma frequency is Drude's, unscreened. All electrons are taken to have one mean free path λ, which isn't calculated. Correlations that make electrons heavier are left out."], "values": {"plasma_frequency_eV": 3.45, "rms_fermi_velocity_1e5_m_per_s": 5.83, "resistivity_times_mean_free_path_1e-16_ohm_m2": 24.9, "lowest_plasma_frequency_eV": 3.24, "highest_plasma_frequency_eV": 3.56, "resistivity_times_mean_free_path_along_best_axis_1e-16_ohm_m2": 23.5, "resistivity_times_mean_free_path_along_worst_axis_1e-16_ohm_m2": 27.7}, "structure": {"cell": {"a": 8.052, "b": 13.949, "c": 8.29, "beta": 108.9}, "sites": [["Ba", "2a", 0, 0, 0], ["Ba", "4g", 0, 0.3294, 0], ["La", "4h", 0, 0.1655, 0.5], ["Y", "2d", 0, 0.5, 0.5], ["Te", "4i", 0.2537, 0, 0.7283], ["Te", "8j", 0.2359, 0.3383, 0.7243]], "relaxed_in": "r²SCAN+rVV10", "starting_structure": "a calculated one from the Alexandria database"}, "ground_state": {"method": "r²SCAN+rVV10", "program": "dft", "energy_above_hull_meV_per_atom": 31, "magnetic_order": "none"}, "notes_on_the_results": {"notes": ["The plasma frequency is 3.56 eV along b, 3.54 at 3° from a and 3.24 at 3° from the normal to the ab plane, with a root mean square of 3.45. On their own k-mesh, these sums have 0.49 states per eV and atom at the Fermi level.", "The resistivity times λ is 23.5 × 10⁻¹⁶ Ω m² along b, 24.0 along a and 27.7 normal to the ab plane, with a harmonic mean of 24.9."]}, "run_times": {"this_property": ["r²SCAN+rVV10 single point with band energies, 10 runs (12 atoms, 108 k-points): from 17 s (bands at 63 k-points) to 1.9 min (bands at 1,524 k-points) on 16 vCPUs (AMD EPYC), summing to 8.6 min.", "BoltzTraP2, band interpolation and Boltzmann transport, 5 runs (12 atoms, 6 bands): from 3 s (63 irreducible k-points) to 40 s (3,048 irreducible k-points) on 4 vCPUs (Intel Xeon), summing to 55 s.", "Together these used 2.4 vCPU-hours."]}}